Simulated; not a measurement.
{"formula": "HgGa2Se2", "space_group": "R-3m", "property": "electric field gradients and quadrupole couplings", "method": {"name": "r²SCAN+rVV10", "program": "dft", "known_error": "These runs use's own PAW data, which differ from the ground state's."}, "notes": ["The gradients are for atoms at rest. Vzz is the tensor's principal value of largest size. A coupling is the size of eQVzz/h, for the isotope's tabulated quadrupole moment Q (Stone, IAEA, INDC(NDS)-0833, 2021).", "Spin–orbit coupling is left out, which can move the gradients at and beside Hg. In our tests it moved some heavy elements' by next to nothing, and Bi's in Bi₂Se₃ by over half.", "We haven't compared a gradient at Hg with measurement, so the known error doesn't cover it.", "The remaining notes are on the crystal's structure and ground state.", "The gap in r²SCAN+rVV10 is typically 20 to 30% too narrow, by our tests."], "structure": {"cell": {"a": 3.741, "c": 32.622}, "sites": [["Hg", "3a", 0, 0, 0], ["Ga", "6c", 0, 0, 0.4628], ["Se", "6c", 0, 0, 0.2396]], "relaxed_in": "r²SCAN+rVV10", "starting_structure": "a calculated one from the Alexandria database"}, "values": {"sites": {"Hg": {"Vzz_1e21_V_per_m2": 1.16, "asymmetry": 0.0, "Vzz_axis": "along c", "isotope": "201Hg", "quadrupole_coupling_size_MHz": 10.8, "highest_NQR_line_MHz": 5.42}, "Ga": {"Vzz_1e21_V_per_m2": -8.77, "asymmetry": 0.0, "isotope": "69Ga", "quadrupole_coupling_size_MHz": 36.2, "highest_NQR_line_MHz": 18.1}, "Se": {"Vzz_1e21_V_per_m2": -9.33, "asymmetry": 0.0}}}, "ground_state": {"method": "r²SCAN+rVV10", "program": "dft", "energy_above_hull_meV_per_atom": 48, "magnetic_order": "none"}, "notes_on_the_results": {"notes": ["The remaining notes are on the crystal's structure and ground state.", "The crystal's relaxation began in space group C2/m with 5 atoms in the primitive cell, and ended within 0.03 Å of the higher symmetry of space group R-3m."]}, "run_times": {"this_property": ["r²SCAN+rVV10 single point with electric field gradients (5 atoms, 300 k-points): 14 s on 4 vCPUs (Intel Xeon)."]}}